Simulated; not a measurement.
{"formula": "Li2EuGeS4", "space_group": "I-42m", "property": "relaxed structure and ground state", "method": {"name": "revPBE", "program": "dft", "in_general": "The crystal is relaxed with density functional theory in a plane-wave PAW code, using revPBE, a GGA functional, with spin. DFT starts from a learned potential's guess (PET-MAD or PET-OMat) where that lies near the starting structure, and from the starting structure too where the guess goes far. A few collinear magnetic orders are tried wherever a moment survives, and the relaxation keeps the starting symmetry unless such an order lowers it. All this is at 0 K, for perfectly ordered crystals, without zero-point energy, spin–orbit coupling, a Hubbard U or long-range dispersion forces."}, "notes": ["Eu's 4f electrons are in the valence. Functionals often place such levels poorly, and we haven't tested revPBE on them."], "structure": {"cell": {"a": 6.611, "c": 7.907}, "sites": [["Li", "4d", 0, 0.5, 0.25], ["Eu", "2a", 0, 0, 0], ["Ge", "2b", 0, 0, 0.5], ["S", "8i", 0.1974, 0.1974, 0.3367]], "relaxed_in": "revPBE", "starting_structure": "a measured one from the Crystallography Open Database", "before_relaxation": {"space_group": "I-42m", "cell": {"a": 6.545, "c": 7.696}, "sites": [["Li", "4d", 0, 0.5, 0.25], ["Eu", "2a", 0, 0, 0], ["Ge", "2b", 0, 0, 0.5], ["S", "8i", 0.1964, 0.1964, 0.3364]]}}, "values": {"volume_Å3_per_atom": 21.6, "density_g_per_cm3": 3.52, "formation_energy_eV_per_atom": -1.183, "band_gap_eV": 0.23, "least_direct_gap_eV": 0.25, "magnetic_order": "antiferromagnetic", "net_spin_moment_μB_per_formula_unit": 0.0, "largest_atomic_spin_moment_μB": 6.85}, "measured": ["Measured at an unlisted temperature: a = 6.545 Å and c = 7.696 Å (Aitken et al., Chemistry of Materials, 2001; COD 4000111). The relaxed volume is 4.8% larger. In the measured cell, the relaxed fractional coordinates put every atom within 0.01 Å of its measured place."], "notes_on_the_results": {"notes": ["Relaxed Li₂EuGeS₄: space group I-42m, 8 atoms in the primitive cell, 21.60 Å³ per atom, 3.52 g/cm³", "Neighbours: Li has 4 S at 2.49 Å [LiS₄, with angles of 94 and 148°]. Eu has 8 S (4 at 3.11 and 4 at 3.24 Å) [EuS₈ triangular dodecahedron]. Ge has 4 S at 2.25 Å [GeS₄ tetrahedron]. S has 1 Ge at 2.25 Å, 2 Li at 2.49 Å and 2 Eu at 3.11 and 3.24 Å. The shortest Li–Eu distance is 3.85 Å, Li–Ge 3.85 Å, Li–Li 3.95 Å and Eu–Ge 3.95 Å.", "Formation energy: −1.183 eV per atom, from bcc Li (space group Im-3m), bcc Eu (space group Im-3m, antiferromagnetic in revPBE), Ge (space group Fd-3m) and orthorhombic S₈ (space group Fddd).", "Magnetism: undecided, since the lowest states are too close to rank with confidence. One has a net moment of 7.0 μB per formula unit, and the results here are for another, which is antiferromagnetic, with no net moment. Spins are opposed in half of the Eu–Eu pairs at 6.12 Å and in half at 6.61 Å. The spins form alternating (101) layers, 5.1 Å apart. The pairs that S bridges at over 140° are Eu–S–Eu at 6.12 Å (149°), half opposed. The moments within atomic spheres, whose radii are about 0.4 of each atom's shortest bond and so grow with it, are Eu ±6.85 μB.", "This is the lowest state found from four collinear starts. On the structure relaxed from parallel spins, rougher runs with fewer k-points give the states these energies in meV per Eu, by the share of Eu–Eu pairs that are opposed: this order (half at 6.12 Å and half at 6.61 Å), −0.5; half at 6.12 Å and all at 6.61 Å, −0.3; all at 6.12 Å and none at 6.61 Å, −0.1; parallel, 0. With the full k-points, and relaxed only where that promised a gain, this state lies 0.4 meV per Eu below parallel spins. This order promised next to none, so its structure is the one to which the parallel start relaxed. The gap depends on the order: in revPBE and on the same k-points, the other state, with a net moment of 7.0 μB per formula unit, has a gap that is 0.05 eV narrower.", "Band gap (revPBE): 0.23 eV, indirect. The least direct gap is 0.25 eV. That is in the zone of the magnetic cell, which is twice as large as the crystal's primitive cell and folds its bands."]}, "run_times": {"this_calculation": ["The learned potential PET-OMat, first guess at the structure, which DFT may not use (8 atoms): 9 s on 4 vCPUs (Intel Xeon).", "revPBE single point, 6 runs (spin-polarised): from 5 s (8 atoms, 4×4×4 k-mesh, light settings) to 15 s (8 atoms, 6×6×6 k-mesh) on 4 vCPUs (AMD EPYC), summing to 52 s.", "revPBE single point (16 atoms, 108 k-points, spin-polarised): 20 s on 16 vCPUs (Intel Xeon).", "revPBE relaxation (8 atoms, 5×5×5 k-mesh, spin-polarised, 6 steps): 20 s on 4 vCPUs (AMD EPYC).", "revPBE single point with band energies, 2 runs (16 atoms, 108 k-points, spin-polarised): 29 s (bands at 134 k-points) and 29 s (bands at 18 k-points) on 16 vCPUs.", "Together these used 26 vCPU-minutes."]}}